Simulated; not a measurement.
{"series": "Wet etching of SiF₂–O in the ring SiF₂O(SiH₂O)₄, with 3 further water molecules", "what_changes": "the etchant", "about": "These values are gathered from the members' own records, and the series may have further members that aren't given here. A pair of members is compared in the methods that have both. The methods disagree on it if two put it in opposite orders, each by more than any stated margin, and it's otherwise too close to tell if one is within that margin. Signs are counted likewise. A percentage is null where the mean size is within the margin. Agreement between methods doesn't show that they're right.", "quantities": [{"quantity": "the free-energy barrier at 25 °C, in kJ/mol, as the largest rise from the separate reactants, their complex or an intermediate", "methods_and_checks": ["Each cluster is a free molecule, whose name gives the bond that breaks after a dash, or as atoms 1 and 2 of its SMILES, and one step's rate isn't a film's etch rate. The functionals' values are def2-TZVPD single points by PySCF 2.15.1, in SMD water unless another continuum is named, on B3LYP-D4's structures, which a learned potential proposed, and with B3LYP-D4's vibrations. Any CCSD(T) is Psi4 1.11's DLPNO, with MP2's correction to the basis limit and ωB97M-V's solvation. The separate reactants are the cluster alone, and the etchant with its waters, each at 1 mol/L but for water, which is pure. Every method's barrier is along the path whose top is the lowest found by ωB97M-V, though it may start from a minimum beside that path, and every method's highest free energy is on that same path, which needn't be the lowest by the other methods. These calculations missed their check against measurements. ωB97M-V's barriers are 13 kJ/mol (17%) off on average for molecules in water, and order 49 of 53 clearly different pairs rightly, but its differences are about as far off as the measured ones are large. Against films' etch rates it's 27 kJ/mol (30%) off for Si, Ge and their compounds, and 44 (54%) too low for metals' oxides. It orders only 24 of 35 clear pairs of films rightly, and wrongly makes nitride faster than silica in dilute HF, and Ge slower than Si in H₂O₂.", {"for": ["OH⁻", "H₃O⁺ (hydrolysis)", "water, helped by H₃PO₄"], "about": "Water's own path also runs in such a bath, so a barrier above water's doesn't mean that this etchant slows the step."}, {"for": ["H₃O⁺ (hydrolysis)"], "about": "H₃O⁺ has to stay beside the bond, and one of its own few waters attacks, so its barrier is probably higher than in a bath. "}, {"for": ["HF with H₃O⁺"], "about": "The etchant's parts start together, and the cost of bringing them together from a dilute bath is left out."}], "members": [{"member": "water", "note": "Associative.", "ωB97M-V": 41.0, "PBE0-D3(BJ)": 42.7, "LC-ωPBE-D3(BJ)": 40.7, "ωB97M-V in C-PCM": 51.2}, {"member": "OH⁻", "note": "Associative.", "ωB97M-V": 66.3, "PBE0-D3(BJ)": 56.1, "r²SCAN-D4": 55.1, "LC-ωPBE-D3(BJ)": 65.4, "ωB97M-V in C-PCM": 59.1}, {"member": "H₃O⁺ (hydrolysis)", "note": "Associative.", "PBE0-D3(BJ)": 76.6, "r²SCAN-D4": 74.8, "LC-ωPBE-D3(BJ)": 78.8, "ωB97M-V in C-PCM": 91.4}, {"member": "HF", "note": "Associative.", "ωB97M-V": 42.0, "PBE0-D3(BJ)": 48.8, "r²SCAN-D4": 42.2, "LC-ωPBE-D3(BJ)": 48.8, "ωB97M-V in C-PCM": 47.2}, {"member": "F⁻", "note": "Associative.", "ωB97M-V": 47.8, "PBE0-D3(BJ)": 45.5, "r²SCAN-D4": 35.5, "LC-ωPBE-D3(BJ)": 42.0, "ωB97M-V in C-PCM": 50.0}, {"member": "HF₂⁻", "note": "Associative.", "ωB97M-V": 33.6, "PBE0-D3(BJ)": 40.5, "r²SCAN-D4": 29.7, "LC-ωPBE-D3(BJ)": 44.4, "ωB97M-V in C-PCM": 34.4}, {"member": "HF with H₃O⁺", "note": "Associative. Its zero leaves out the coming together of HF and H₃O⁺ from a dilute bath, whose free energy is +21 kJ/mol by ωB97M-V at 1 mol/L, from three waters round each.", "ωB97M-V": 53.5, "PBE0-D3(BJ)": 55.4, "r²SCAN-D4": 51.0, "LC-ωPBE-D3(BJ)": 57.0, "ωB97M-V in C-PCM": 66.6}, {"member": "H₃PO₄", "note": "Associative.", "ωB97M-V": 49.5, "PBE0-D3(BJ)": 49.8, "r²SCAN-D4": 46.4, "LC-ωPBE-D3(BJ)": 47.5, "ωB97M-V in C-PCM": 55.5}, {"member": "water, helped by H₃PO₄", "note": "Associative.", "ωB97M-V": 60.2, "PBE0-D3(BJ)": 57.6, "r²SCAN-D4": 51.5, "LC-ωPBE-D3(BJ)": 57.8, "ωB97M-V in C-PCM": 70.3}]}, {"quantity": "the path's highest free energy above the separate reactants at 25 °C, in kJ/mol", "methods_and_checks": ["Each cluster is a free molecule, whose name gives the bond that breaks after a dash, or as atoms 1 and 2 of its SMILES, and one step's rate isn't a film's etch rate. The functionals' values are def2-TZVPD single points by PySCF 2.15.1, in SMD water unless another continuum is named, on B3LYP-D4's structures, which a learned potential proposed, and with B3LYP-D4's vibrations. Any CCSD(T) is Psi4 1.11's DLPNO, with MP2's correction to the basis limit and ωB97M-V's solvation. The separate reactants are the cluster alone, and the etchant with its waters, each at 1 mol/L but for water, which is pure. Every method's barrier is along the path whose top is the lowest found by ωB97M-V, though it may start from a minimum beside that path, and every method's highest free energy is on that same path, which needn't be the lowest by the other methods. These calculations missed their check against measurements. ωB97M-V's barriers are 13 kJ/mol (17%) off on average for molecules in water, and order 49 of 53 clearly different pairs rightly, but its differences are about as far off as the measured ones are large. Against films' etch rates it's 27 kJ/mol (30%) off for Si, Ge and their compounds, and 44 (54%) too low for metals' oxides. It orders only 24 of 35 clear pairs of films rightly, and wrongly makes nitride faster than silica in dilute HF, and Ge slower than Si in H₂O₂.", {"for": ["OH⁻", "H₃O⁺ (hydrolysis)", "water, helped by H₃PO₄"], "about": "Water's own path also runs in such a bath, so a barrier above water's doesn't mean that this etchant slows the step."}, {"for": ["H₃O⁺ (hydrolysis)"], "about": "H₃O⁺ has to stay beside the bond, and one of its own few waters attacks, so its barrier is probably higher than in a bath. "}, {"for": ["HF with H₃O⁺"], "about": "The etchant's parts start together, and the cost of bringing them together from a dilute bath is left out."}], "members": [{"member": "water", "ωB97M-V": 41.0, "PBE0-D3(BJ)": 42.7, "LC-ωPBE-D3(BJ)": 40.7, "ωB97M-V in C-PCM": 51.2}, {"member": "OH⁻", "ωB97M-V": 36.0, "PBE0-D3(BJ)": 41.4, "r²SCAN-D4": 33.2, "LC-ωPBE-D3(BJ)": 42.3, "ωB97M-V in C-PCM": 40.3}, {"member": "H₃O⁺ (hydrolysis)", "PBE0-D3(BJ)": 76.6, "r²SCAN-D4": 74.8, "LC-ωPBE-D3(BJ)": 78.8, "ωB97M-V in C-PCM": 91.4}, {"member": "HF", "ωB97M-V": 42.0, "PBE0-D3(BJ)": 48.8, "r²SCAN-D4": 42.2, "LC-ωPBE-D3(BJ)": 48.8, "ωB97M-V in C-PCM": 47.2}, {"member": "F⁻", "ωB97M-V": 31.7, "PBE0-D3(BJ)": 37.9, "r²SCAN-D4": 19.9, "LC-ωPBE-D3(BJ)": 35.6, "ωB97M-V in C-PCM": 33.1}, {"member": "HF₂⁻", "ωB97M-V": 33.6, "PBE0-D3(BJ)": 40.5, "r²SCAN-D4": 29.7, "LC-ωPBE-D3(BJ)": 44.4, "ωB97M-V in C-PCM": 34.4}, {"member": "HF with H₃O⁺", "ωB97M-V": 53.5, "PBE0-D3(BJ)": 55.4, "r²SCAN-D4": 51.0, "LC-ωPBE-D3(BJ)": 57.0, "ωB97M-V in C-PCM": 66.6}, {"member": "H₃PO₄", "ωB97M-V": 49.5, "PBE0-D3(BJ)": 49.8, "r²SCAN-D4": 46.4, "LC-ωPBE-D3(BJ)": 47.5, "ωB97M-V in C-PCM": 55.5}, {"member": "water, helped by H₃PO₄", "ωB97M-V": 60.2, "PBE0-D3(BJ)": 57.6, "r²SCAN-D4": 51.5, "LC-ωPBE-D3(BJ)": 57.8, "ωB97M-V in C-PCM": 70.3}]}, {"quantity": "the free energy of the whole reaction with the neutral reagent, between separate molecules with no explicit water at 25 °C, in kJ/mol", "methods_and_checks": ["Each cluster is a free molecule, whose name gives the bond that breaks after a dash, or as atoms 1 and 2 of its SMILES, and one step's rate isn't a film's etch rate. The functionals' values are def2-TZVPD single points by PySCF 2.15.1, in SMD water unless another continuum is named, on B3LYP-D4's structures, which a learned potential proposed, and with B3LYP-D4's vibrations. Any CCSD(T) is Psi4 1.11's DLPNO, with MP2's correction to the basis limit and ωB97M-V's solvation. The separate reactants are the cluster alone, and the etchant with its waters, each at 1 mol/L but for water, which is pure.", "Against eight measured equilibria, ωB97M-V's net reactions are 28 kJ/mol (109%) too favourable for the four in which HF replaces a borate's OH, and 6 (47%) off on average for the rest.", {"for": ["HF"], "about": "Against the NBS tables (Wagman et al., J. Phys. Chem. Ref. Data 11, Suppl. 2, 1982), ωB97M-V in SMD hydrates a lone HF 14 kJ/mol (43%) too weakly, and a water 4 kJ/mol (16%) too strongly, which by itself makes the side with HF too high."}], "members": [{"member": "water", "ωB97M-V": 22.4, "PBE0-D3(BJ)": 21.4, "r²SCAN-D4": 19.0, "LC-ωPBE-D3(BJ)": 24.2, "CCSD(T)": 27.0, "ωB97M-V in C-PCM": 23.0}, {"member": "HF", "ωB97M-V": 4.1, "PBE0-D3(BJ)": 7.9, "r²SCAN-D4": 0.6, "LC-ωPBE-D3(BJ)": 8.1, "CCSD(T)": 8.0, "ωB97M-V in C-PCM": 9.8}, {"member": "H₃PO₄", "ωB97M-V": 40.5, "PBE0-D3(BJ)": 33.3, "r²SCAN-D4": 36.4, "LC-ωPBE-D3(BJ)": 34.7, "ωB97M-V in C-PCM": 44.5}], "agreement": {"margin": 4.0, "all methods": {"on_each_member's_sign": {"agree": 2, "disagree": 0, "too_close_to_tell": 1}, "on_each_pair's_order": {"agree": 3, "disagree": 0}}, "PBE0-D3(BJ) against ωB97M-V": {"on_each_member's_sign": {"agree": 3, "disagree": 0}, "on_each_pair's_order": {"agree": 3, "disagree": 0}, "mean_difference": -1.47, "mean_absolute_difference_as_percent_of_the_mean_size": 17.9, "mean_absolute_difference_in_changes_between_members_as_percent_of_their_mean_size": 30.2}, "r²SCAN-D4 against ωB97M-V": {"on_each_member's_sign": {"agree": 2, "disagree": 0, "too_close_to_tell": 1}, "on_each_pair's_order": {"agree": 3, "disagree": 0}, "mean_difference": -3.67, "mean_absolute_difference_as_percent_of_the_mean_size": 16.4, "mean_absolute_difference_in_changes_between_members_as_percent_of_their_mean_size": 1.9}, "LC-ωPBE-D3(BJ) against ωB97M-V": {"on_each_member's_sign": {"agree": 3, "disagree": 0}, "on_each_pair's_order": {"agree": 3, "disagree": 0}, "mean_difference": 0.0, "mean_absolute_difference_as_percent_of_the_mean_size": 17.3, "mean_absolute_difference_in_changes_between_members_as_percent_of_their_mean_size": 26.9}, "ωB97M-V in C-PCM against ωB97M-V": {"on_each_member's_sign": {"agree": 3, "disagree": 0}, "on_each_pair's_order": {"agree": 3, "disagree": 0}, "mean_difference": 3.43, "mean_absolute_difference_as_percent_of_the_mean_size": 15.4, "mean_absolute_difference_in_changes_between_members_as_percent_of_their_mean_size": 14.0}, "CCSD(T) against ωB97M-V": {"on_each_member's_sign": {"agree": 2, "disagree": 0}, "on_each_pair's_order": {"agree": 1, "disagree": 0}, "mean_difference": 4.25, "mean_absolute_difference_as_percent_of_the_mean_size": 32.1, "mean_absolute_difference_in_changes_between_members_as_percent_of_their_mean_size": 3.8}}}]}